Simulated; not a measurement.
{"formula": "Ca2ZnAsP", "space_group": "Cmc2_1", "property": "infrared spectrum", "method": {"name": "r²SCAN, from the harmonic vibrations at Γ and the Born charges", "program": "dft", "known_error": "In our tests of r²SCAN on 200 measured infrared and Raman lines of 41 crystals, half of the frequencies were within 1.6% and nine in ten within 7%, soft ones worst, but no intensity was compared with a measurement."}, "notes": ["By symmetry, the optical modes are 5A2, seen in Raman spectra alone; and 9A1 + 4B1 + 9B2, seen in both Raman and infrared spectra.", "Only a few kinds of bond are examined in naming a mode's motion, so it may also stretch others.", "The lines are at their harmonic, transverse frequencies. Stability away from Γ wasn't calculated. Intensities are areas, averaged over directions and for a mole of the formula as it's written. A relative one has the largest as 100, and is null where symmetry forbids the line. Brackets give the direction of the field that is absorbed. Only the main shares of the kinetic energy are given.", "The remaining notes are on the crystal's structure and ground state.", "The gap in r²SCAN is typically 20 to 30% too narrow, by our tests."], "structure": {"cell": {"a": 4.108, "b": 15.558, "c": 7.16}, "sites": [["Ca", "4a", 0, 0.0335, 0], ["Ca", "4a", 0, 0.2079, 0.3452], ["Zn", "4a", 0, 0.4044, 0.1561], ["As", "4a", 0, 0.4347, 0.7932], ["P", "4a", 0, 0.169, 0.7381]], "relaxed_in": "r²SCAN", "starting_structure": "a calculated one from the Open Quantum Materials Database"}, "values": {"infrared_active_lines": 22, "strongest_line_cm-1": 280, "its_intensity_km_per_mol": 471, "total_intensity_km_per_mol": 2201, "highest_polar_longitudinal_frequency_cm-1": 331, "lines": [{"frequency_cm-1": 92, "symmetry": "A1 (∥ c)", "relative_intensity": 4, "raman_active": true, "kinetic_energy": "Zn 46%, As 30%, Ca 15%"}, {"frequency_cm-1": 96, "symmetry": "B2 (∥ b)", "relative_intensity": 3, "raman_active": true, "kinetic_energy": "Zn 76%"}, {"frequency_cm-1": 107, "symmetry": "A1 (∥ c)", "relative_intensity": 1, "raman_active": true, "kinetic_energy": "Zn 49%, Ca 31%"}, {"frequency_cm-1": 109, "symmetry": "A2", "relative_intensity": null, "raman_active": true, "kinetic_energy": "Zn 49%, Ca 24%, P 19%"}, {"frequency_cm-1": 121, "symmetry": "A1 (∥ c)", "relative_intensity": 1, "raman_active": true, "kinetic_energy": "Zn 37%, Ca 36%, As 22%"}, {"frequency_cm-1": 130, "symmetry": "A2", "relative_intensity": null, "raman_active": true, "kinetic_energy": "As 40%, Ca 30%, Zn 28%"}, {"frequency_cm-1": 132, "symmetry": "B1 (∥ a)", "relative_intensity": 4, "raman_active": true, "kinetic_energy": "As 39%, Ca 32%, Zn 19%"}, {"frequency_cm-1": 141, "symmetry": "B2 (∥ b)", "relative_intensity": 2, "raman_active": true, "kinetic_energy": "Ca 49%, Zn 34%"}, {"frequency_cm-1": 142, "symmetry": "A1 (∥ c)", "relative_intensity": 9, "raman_active": true, "kinetic_energy": "Ca 67%, As 23%"}, {"frequency_cm-1": 144, "symmetry": "B1 (∥ a)", "relative_intensity": 0, "raman_active": true, "kinetic_energy": "Ca 62%, Zn 35%"}, {"frequency_cm-1": 153, "symmetry": "B2 (∥ b)", "relative_intensity": 0, "raman_active": true, "kinetic_energy": "As 32%, Zn 26%, Ca 26%"}, {"frequency_cm-1": 164, "symmetry": "A2", "relative_intensity": null, "raman_active": true, "kinetic_energy": "As 51%, Ca 45%"}, {"frequency_cm-1": 169, "symmetry": "B2 (∥ b)", "relative_intensity": 62, "raman_active": true, "kinetic_energy": "Ca 52%, As 47%"}, {"frequency_cm-1": 176, "symmetry": "A1 (∥ c)", "relative_intensity": 6, "raman_active": true, "kinetic_energy": "As 48%, Ca 37%"}, {"frequency_cm-1": 184, "symmetry": "A2", "relative_intensity": null, "raman_active": true, "kinetic_energy": "Ca 97%"}, {"frequency_cm-1": 185, "symmetry": "B2 (∥ b)", "relative_intensity": 2, "raman_active": true, "kinetic_energy": "As 59%, Ca 17%, Zn 17%"}, {"frequency_cm-1": 196, "symmetry": "A1 (∥ c)", "relative_intensity": 2, "raman_active": true, "kinetic_energy": "Ca 68%, Zn 19%"}, {"frequency_cm-1": 204, "symmetry": "A1 (∥ c)", "relative_intensity": 48, "raman_active": true, "kinetic_energy": "Ca 72%, As 26%"}, {"frequency_cm-1": 216, "symmetry": "B1 (∥ a)", "relative_intensity": 62, "raman_active": true, "kinetic_energy": "Ca 69%, As 28%"}, {"frequency_cm-1": 225, "symmetry": "B2 (∥ b)", "relative_intensity": 4, "raman_active": true, "kinetic_energy": "Ca 85%"}, {"frequency_cm-1": 244, "symmetry": "B2 (∥ b)", "relative_intensity": 42, "raman_active": true, "kinetic_energy": "P 51%, Ca 40%"}, {"frequency_cm-1": 246, "symmetry": "A1 (∥ c)", "relative_intensity": 62, "raman_active": true, "kinetic_energy": "P 73%, Ca 23%"}, {"frequency_cm-1": 260, "symmetry": "B2 (∥ b)", "relative_intensity": 0, "raman_active": true, "kinetic_energy": "P 53%, Ca 41%"}, {"frequency_cm-1": 275, "symmetry": "B2 (∥ b)", "relative_intensity": 48, "raman_active": true, "kinetic_energy": "Ca 49%, P 47%"}, {"frequency_cm-1": 280, "symmetry": "B1 (∥ a)", "relative_intensity": 100, "raman_active": true, "kinetic_energy": "P 77%, Zn 18%", "motion": "stretches Zn–P"}, {"frequency_cm-1": 281, "symmetry": "A2", "relative_intensity": null, "raman_active": true, "kinetic_energy": "P 78%, Zn 18%", "motion": "stretches Zn–P"}, {"frequency_cm-1": 286, "symmetry": "A1 (∥ c)", "relative_intensity": 6, "raman_active": true, "kinetic_energy": "P 71%, Ca 19%"}]}, "ground_state": {"method": "r²SCAN", "program": "dft", "energy_above_hull_meV_per_atom": 0, "magnetic_order": "none"}, "notes_on_the_results": {"notes": ["The Born charges, as means over directions and each element's atoms, are 2.22 for Ca, 1.67 for Zn, −2.98 for As and −3.13 for P. A line's dipole needn't follow from the mean Born charges, since their principal values run from 1.33 to 3.42 for Ca."]}, "run_times": {"this_property": ["r²SCAN DFPT Γ-point phonons, permittivity and Born charges with their ground state (10 atoms, 144 k-points, further k-points of its own for the field's response): 68 s on 16 vCPUs (AMD EPYC)."]}}